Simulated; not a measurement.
{"material": "CaGe on α-Ga₂O₃(0001)", "family": "contacts to zinc oxide and gallium oxide", "design": {"semiconductor": "alpha-Ga2O3", "face": "(0001)", "contact": "CaGe"}, "name": "CaGe on α-Ga₂O₃(0001)", "semiconductor": "alpha-Ga2O3", "semiconductor_face": "(0001)", "contact": "CaGe", "contact_structure": "CrB type", "contact_space_group": "Cmcm", "spin": "none, so any magnetic order is left out", "terminating_element": null, "segregated_element": null, "method": "Periodic cells of alternating semiconductor and contact, each with two interfaces and its own orientation of the contact, which takes the strain. The learned potential PET-MAD chose each cell's endings and arrangement. Our DFT code then relaxed all but the semiconductor's middle in r²SCAN (PAW, 480 eV). A barrier joins r²SCAN's Fermi level to the bulk's HSE06 band edges through the electrostatic potential in that middle, with spin–orbit coupling in the valence edge. It and the interface energy are means of the cell's two interfaces. The interface energy is against the bulk semiconductor and the strained contact, whose strain energy is the learned potential's, at the chemical potentials given, which are in the middle of any range that is left free, and against the pure element for any added atoms. That with no reservoir has each cell at the potentials that favour it least, of those that the two crystals allow. A relaxation has settled once its forces are under 0.12 eV/Å and the next step promises under 0.03 eV, or once they are under 0.35 eV/Å and two steps have gained under 0.03 eV.", "check_against_measurements": {"summary": "This method failed its comparison with measurements on such contacts. Against published electron barriers of 28 contacts on ZnO and β-Ga₂O₃, it was 0.57 eV off (root mean square), and 0.28 eV too low on average. The difference between two contacts was 0.75 eV off, which is worse than the 0.25 eV of predicting none, as it makes barriers vary with the metal far more than measured ones do. Compounds and interface energies are unchecked. That comparison came before the search was made to favour stoichiometric faces, and a rerun of most of its cases was still worse than predicting none. The calculated gaps of ZnO and β-Ga₂O₃ are only 2.50 and 4.19 eV, against a measured 3.35 (as quoted in Allen's thesis, University of Canterbury, 2008) and 4.88 (as quoted by Mock et al., Physical Review B 96, 245205, 2017), so hole barriers are probably too low. So these values are this method's, and aren't known to be a real contact's.", "properties": {}}, "notes": ["every interface is clean and at 0 K; the search lets the outer 3 to 4 Å of each crystal mix, which for a reactive metal can take up most or all of the contact, as that may be only 11 Å thick", "the search is short and can miss the lowest arrangement, and the barriers have no image lowering or band bending", "the k-mesh is shifted to leave out the zone's centre, so states at a band's very edge aren't sampled; a negative barrier means that the Fermi level lies in the band, and its size is rough", "VASP supplied the band edges' small steps from the k-mesh to the true extrema, and the spin–orbit shift", "in choosing the cells, any more or less O than a stoichiometric face has was priced at whichever end of the semiconductor's range of chemical potentials favours it least"], "caution": "Some of these results are doubtful; see the notes after them.", "electron_barrier_eV": -0.09, "hole_barrier_eV": 4.71, "hse06_band_gap_eV": 4.62, "interface_energy_J_per_m2": -4.35, "interface_energy_with_no_reservoir_J_per_m2": -0.94, "values_are": "means over the cells", "cells_without_a_result": 0, "barrier_standard_error_eV": 0.71, "barrier_standard_error_is": "from the difference between a cell's two interfaces", "chemical_potentials_against_the_elements_eV": {"Ga": -2.59, "O": -1.72, "Ca": -0.76, "Ge": -0.76}, "cells": [{"contact_face": "(010)", "contact_strains_percent": [-5.3, -6.7], "area_angstrom2": 64.5, "formula": "Ca26Ga59Ge16O100", "electron_barrier_eV": -0.09, "hole_barrier_eV": 4.71, "interface_energy_J_per_m2": -4.35, "rough_electron_barriers_at_the_semiconductors_upper_and_lower_faces_from_the_field_in_its_middle_eV": [0.62, -0.8], "k_mesh": [4, 4, 1], "largest_force_eV_per_angstrom": 0.053, "relaxation_settled": true, "thickest_mixed_layer_angstrom": 2.9, "contact_atoms": 42, "contact_atoms_over_3.6_angstrom_from_the_semiconductors": 20, "structure_from_the_learned_potential": {"lattice_angstrom": [[0.0, 8.633, 0.0], [-7.476, -4.317, 0.0], [0.109, 1.168, 40.481]], "species": ["Ge", "Ge", "Ge", "Ge", "Ca", "Ca", "Ca", "Ca", "O", "O", "O", "O", "Ca", "Ca", "Ca", "Ca", "Ga", "O", "O", "Ca", "O", "O", "O", "O", "Ga", "Ga", "Ga", "Ga", "Ga", "O", "O", "O", "O", "O", "O", "O", "O", "O", "Ga", "Ga", "Ga", "Ga", "Ga", "Ga", "O", "O", "O", "O", "O", "O", "O", "O", "O", "Ga", "Ga", "Ga", "Ga", "Ga", "Ga", "O", "O", "O", "O", "O", "O", "O", "O", "O", "Ga", "Ga", "Ga", "Ga", "Ga", "Ga", "O", "O", "O", "O", "O", "O", "O", "O", "O", "Ga", "Ga", "Ga", "Ga", "Ga", "Ga", "O", "O", "O", "O", "O", "O", "O", "O", "O", "Ga", "Ga", "Ga", "Ga", "Ga", "Ga", "O", "O", "O", "O", "O", "O", "O", "O", "O", "Ga", "Ga", "Ga", "Ga", "Ga", "Ga", "O", "O", "O", "O", "O", "O", "O", "O", "O", "Ga", "Ga", "Ga", "Ga", "Ga", "Ga", "O", "O", "O", "O", "O", "O", "O", "O", "O", "Ga", "Ga", "Ga", "Ga", "Ga", "Ga", "O", "O", "O", "O", "O", "O", "O", "O", "Ga", "Ga", "Ga", "O", "Ca", "Ca", "O", "O", "O", "Ca", "Ga", "O", "O", "Ca", "Ga", "O", "O", "Ca", "O", "Ca", "O", "Ca", "Ca", "Ca", "Ge", "Ge", "Ge", "Ge", "Ge", "Ge", "Ge", "Ge", "Ca", "Ca", "Ca", "Ca", "Ca", "Ca", "Ca", "Ca", "Ge", "Ge", "Ge", "Ge"], "cartesian_positions_angstrom": [[-3.386, 0.331, -17.002], [-1.642, 5.937, -16.932], [-5.423, 3.798, -16.88], [-7.255, -1.664, -16.747], [-2.752, 3.066, -15.85], [-4.432, -2.199, -15.792], [-6.02, 1.097, -15.809], [-0.702, -0.128, -15.708], [-4.428, 1.83, -14.527], [-2.508, 4.17, -13.988], [-4.516, -1.647, -13.649], [-1.175, -0.424, -13.587], [-4.594, 3.602, -13.305], [-3.304, 0.383, -13.319], [-2.19, 6.144, -12.994], [-0.82, 3.338, -12.832], [-4.874, -1.927, -11.85], [-2.188, 1.779, -11.843], [-0.467, 5.274, -11.845], [-0.315, 0.222, -11.614], [-4.154, 5.031, -11.597], [-6.698, -1.919, -11.437], [-3.319, -0.969, -11.322], [-5.953, 3.023, -11.373], [-7.082, 1.758, -10.488], [-4.77, 3.957, -10.234], [-2.556, 1.706, -10.111], [-2.69, -1.347, -9.634], [-7.205, -1.378, -9.639], [-0.802, 7.405, -9.577], [-3.376, 3.117, -9.329], [-0.87, 1.508, -9.248], [-0.723, 4.421, -9.054], [-5.501, -1.336, -9.03], [-5.855, 4.69, -8.999], [-6.043, 1.504, -8.97], [-3.201, 0.379, -8.915], [-3.365, 5.788, -8.918], [-7.464, 4.333, -8.178], [-2.426, 4.348, -8.159], [-4.989, 0.17, -8.104], [-4.949, -2.781, -7.696], [-7.404, 1.365, -7.55], [-2.51, 1.368, -7.236], [-1.479, -0.081, -6.831], [-1.718, 2.976, -6.844], [-6.746, 3.02, -6.817], [-1.659, 5.639, -6.795], [-6.727, -2.96, -6.798], [-3.979, 4.353, -6.776], [-4.275, 1.398, -6.74], [-4.173, -1.246, -6.753], [-6.468, -0.018, -6.705], [0.025, 2.864, -5.883], [-2.492, -1.497, -5.884], [-5.009, 2.971, -5.914], [-4.991, -0.002, -5.261], [-7.469, -4.324, -5.319], [-2.51, 4.315, -5.303], [-3.229, -0.105, -4.536], [-0.785, 1.553, -4.559], [-3.462, 2.869, -4.531], [-5.741, 4.204, -4.527], [-3.247, 5.884, -4.509], [-5.964, -1.45, -4.489], [-0.765, 4.179, -4.533], [-5.753, 1.59, -4.516], [-0.979, 7.189, -4.528], [-2.492, 1.439, -3.657], [-4.984, -2.878, -3.657], [0.0, 5.755, -3.657], [0.0, 2.878, -3.064], [-2.492, -1.439, -3.064], [-4.984, 2.878, -3.064], [-6.72, 0.128, -2.24], [-1.736, 2.75, -2.24], [-6.498, -2.878, -2.24], [-1.736, 0.128, -2.24], [-4.228, -1.567, -2.24], [-1.513, 5.755, -2.24], [-4.228, 4.445, -2.24], [-6.72, 2.75, -2.24], [-4.005, 1.439, -2.24], [-4.984, 0.0, -1.417], [-7.476, -4.316, -1.417], [-2.492, 4.316, -1.417], [-2.492, 1.439, -0.823], [-4.984, 5.755, -0.823], [-7.476, 1.439, -0.823], [-0.757, 1.311, 0.0], [-5.741, -1.311, 0.0], [-0.979, 4.316, 0.0], [-3.249, 5.627, 0.0], [-0.757, 7.322, 0.0], [-3.471, 0.0, 0.0], [-5.741, 1.311, 0.0], [-3.249, 3.006, 0.0], [-5.963, 4.316, 0.0], [0.0, 2.878, 0.823], [-2.492, -1.439, 0.823], [-4.984, 2.878, 0.823], [-4.984, 0.0, 1.417], [-7.476, -4.316, 1.417], [-2.492, 4.316, 1.417], [-4.228, 1.567, 2.24], [-6.72, -0.128, 2.24], [-4.005, -1.439, 2.24], [-6.72, -2.75, 2.24], [-1.736, -0.128, 2.24], [-6.498, 2.878, 2.24], [-1.736, 5.884, 2.24], [-4.228, 4.188, 2.24], [-1.513, 2.878, 2.24], [-2.492, 1.439, 3.064], [-4.984, -2.878, 3.064], [0.0, 5.755, 3.064], [0.0, 2.878, 3.657], [-2.492, -1.439, 3.657], [-4.984, 2.878, 3.657], [-5.73, -1.572, 4.529], [-3.256, 0.113, 4.537], [-5.96, 1.451, 4.509], [-0.762, 7.076, 4.508], [-5.724, 4.455, 4.516], [-0.978, 1.438, 4.518], [-3.262, 2.732, 4.527], [-0.752, 4.441, 4.498], [-3.462, 5.77, 4.553], [-4.998, 0.01, 5.232], [-7.462, -4.311, 5.285], [-2.484, 4.299, 5.298], [-2.504, 1.422, 5.908], [-4.971, -2.871, 5.915], [0.003, 5.774, 5.858], [-1.685, 5.576, 6.753], [-6.719, 3.019, 6.729], [-6.544, -0.028, 6.717], [-1.574, 0.015, 6.807], [-6.715, -2.936, 6.774], [-4.018, 4.304, 6.793], [-1.757, 2.962, 6.776], [-4.22, 1.317, 6.842], [-4.17, -1.329, 6.932], [-2.392, 7.083, 7.601], [-5.018, 2.906, 7.679], [-0.056, 2.876, 7.678], [-5.127, 0.071, 7.989], [-0.012, 0.078, 8.082], [-2.538, 4.214, 8.123], [-0.968, 7.325, 8.93], [-5.762, 4.317, 8.933], [-5.786, 1.58, 8.979], [-0.826, 4.125, 8.997], [-3.106, 5.795, 9.075], [-0.629, 1.56, 9.122], [-5.827, -1.213, 9.133], [-3.447, 2.869, 9.168], [-0.117, 5.762, 9.351], [-4.892, -2.75, 9.478], [-2.279, 1.644, 9.979], [-2.556, 0.006, 10.799], [-5.401, 3.222, 10.863], [-7.178, -1.415, 11.086], [-0.448, 5.817, 11.17], [-4.98, -2.785, 11.34], [-1.928, 2.679, 11.53], [-2.68, 4.951, 11.606], [-1.223, 7.618, 11.605], [-4.845, 1.387, 11.935], [-7.129, 3.849, 12.38], [-4.189, -0.68, 12.429], [-3.292, 2.12, 12.703], [-2.253, 6.735, 12.905], [-4.031, 3.763, 13.064], [-6.71, 1.471, 13.094], [-6.463, -0.866, 13.243], [-5.707, 5.144, 13.547], [-2.894, 0.82, 13.908], [-1.83, 7.617, 14.882], [-7.077, -0.726, 15.408], [-3.474, 1.871, 15.72], [-6.484, 2.168, 16.337], [-2.306, 4.588, 16.457], [-4.352, -1.21, 16.48], [-0.471, 1.084, 16.531], [-5.323, 0.588, 17.91], [-1.484, 2.816, 18.021], [-7.126, 3.763, 18.092], [-3.343, 5.972, 18.161], [-0.565, 5.454, 18.907], [-4.332, 3.282, 18.799], [-2.474, 0.078, 18.713], [-6.168, -2.138, 18.802], [-5.258, 0.573, 21.311], [-1.502, 2.747, 21.297], [-7.088, 3.815, 21.311], [-3.394, 5.954, 21.319], [-0.568, 5.415, 22.106], [-4.315, 3.261, 22.064], [-2.407, 0.002, 21.772], [-6.213, -2.067, 22.023]]}, "structure_relaxed_in_r2scan": {"lattice_angstrom": [[0.0, 8.633, 0.0], [-7.476, -4.317, 0.0], [0.014, 1.009, 40.341]], "species": ["Ge", "Ge", "Ge", "Ge", "Ca", "Ca", "Ca", "Ca", "O", "O", "O", "O", "Ca", "Ca", "Ca", "Ca", "Ga", "O", "O", "Ca", "O", "O", "O", "O", "Ga", "Ga", "Ga", "Ga", "Ga", "O", "O", "O", "O", "O", "O", "O", "O", "O", "Ga", "Ga", "Ga", "Ga", "Ga", "Ga", "O", "O", "O", "O", "O", "O", "O", "O", "O", "Ga", "Ga", "Ga", "Ga", "Ga", "Ga", "O", "O", "O", "O", "O", "O", "O", "O", "O", "Ga", "Ga", "Ga", "Ga", "Ga", "Ga", "O", "O", "O", "O", "O", "O", "O", "O", "O", "Ga", "Ga", "Ga", "Ga", "Ga", "Ga", "O", "O", "O", "O", "O", "O", "O", "O", "O", "Ga", "Ga", "Ga", "Ga", "Ga", "Ga", "O", "O", "O", "O", "O", "O", "O", "O", "O", "Ga", "Ga", "Ga", "Ga", "Ga", "Ga", "O", "O", "O", "O", "O", "O", "O", "O", "O", "Ga", "Ga", "Ga", "Ga", "Ga", "Ga", "O", "O", "O", "O", "O", "O", "O", "O", "O", "Ga", "Ga", "Ga", "Ga", "Ga", "Ga", "O", "O", "O", "O", "O", "O", "O", "O", "Ga", "Ga", "Ga", "O", "Ca", "Ca", "O", "O", "O", "Ca", "Ga", "O", "O", "Ca", "Ga", "O", "O", "Ca", "O", "Ca", "O", "Ca", "Ca", "Ca", "Ge", "Ge", "Ge", "Ge", "Ge", "Ge", "Ge", "Ge", "Ca", "Ca", "Ca", "Ca", "Ca", "Ca", "Ca", "Ca", "Ge", "Ge", "Ge", "Ge"], "cartesian_positions_angstrom": [[-3.418, 0.544, -16.896], [-1.628, 6.058, -16.908], [-5.396, 3.901, -16.842], [-7.234, -1.548, -16.793], [-2.579, 3.344, -16.023], [-4.459, -2.059, -15.883], [-6.158, 1.192, -15.834], [-0.705, -0.005, -15.756], [-4.909, 1.678, -14.2], [-2.512, 4.056, -13.995], [-4.462, -1.748, -13.693], [-1.202, -0.42, -13.666], [-4.67, 3.624, -13.411], [-3.386, 0.406, -13.37], [-2.201, 6.129, -13.134], [-0.826, 3.341, -12.806], [-4.878, -1.972, -11.9], [-2.148, 1.715, -11.843], [-0.574, 5.297, -11.799], [-0.357, 0.169, -11.724], [-4.168, 4.99, -11.614], [-6.7, -1.944, -11.421], [-3.336, -0.994, -11.362], [-5.998, 3.038, -11.36], [-7.094, 1.766, -10.508], [-4.798, 3.946, -10.251], [-2.58, 1.681, -10.132], [-2.699, -1.376, -9.691], [-7.233, -1.399, -9.644], [-0.815, 7.401, -9.566], [-3.39, 3.104, -9.336], [-0.932, 1.527, -9.133], [-0.741, 4.4, -8.989], [-5.561, -1.35, -8.948], [-5.848, 4.666, -8.964], [-6.068, 1.484, -8.97], [-3.229, 0.344, -8.936], [-3.377, 5.799, -8.889], [-7.474, 4.302, -8.192], [-2.455, 4.343, -8.165], [-4.993, 0.182, -8.113], [-4.968, -2.778, -7.692], [-7.429, 1.343, -7.562], [-2.474, 1.379, -7.325], [-1.486, -0.074, -6.798], [-1.74, 2.988, -6.778], [-6.755, 3.002, -6.796], [-1.672, 5.63, -6.753], [-6.734, -2.976, -6.754], [-3.99, 4.35, -6.758], [-4.242, 1.386, -6.735], [-4.19, -1.255, -6.707], [-6.473, 0.0, -6.664], [0.02, 2.868, -5.883], [-2.493, -1.493, -5.887], [-5.009, 2.954, -5.932], [-4.984, -0.008, -5.273], [-7.467, -4.319, -5.331], [-2.509, 4.311, -5.312], [-3.234, -0.114, -4.499], [-0.774, 1.554, -4.519], [-3.47, 2.876, -4.499], [-5.742, 4.194, -4.508], [-3.243, 5.88, -4.484], [-5.966, -1.446, -4.465], [-0.767, 4.178, -4.499], [-5.744, 1.583, -4.494], [-0.978, 7.196, -4.501], [-2.492, 1.439, -3.657], [-4.984, -2.878, -3.657], [0.0, 5.755, -3.657], [0.0, 2.878, -3.064], [-2.492, -1.439, -3.064], [-4.984, 2.878, -3.064], [-6.72, 0.128, -2.24], [-1.736, 2.75, -2.24], [-6.498, -2.878, -2.24], [-1.736, 0.128, -2.24], [-4.228, -1.567, -2.24], [-1.513, 5.755, -2.24], [-4.228, 4.445, -2.24], [-6.72, 2.75, -2.24], [-4.005, 1.439, -2.24], [-4.984, 0.0, -1.417], [-7.476, -4.316, -1.417], [-2.492, 4.316, -1.417], [-2.492, 1.439, -0.823], [-4.984, 5.755, -0.823], [-7.476, 1.439, -0.823], [-0.757, 1.311, 0.0], [-5.741, -1.311, 0.0], [-0.979, 4.316, 0.0], [-3.249, 5.627, 0.0], [-0.757, 7.322, 0.0], [-3.471, 0.0, 0.0], [-5.741, 1.311, 0.0], [-3.249, 3.006, 0.0], [-5.963, 4.316, 0.0], [0.0, 2.878, 0.823], [-2.492, -1.439, 0.823], [-4.984, 2.878, 0.823], [-4.984, 0.0, 1.417], [-7.476, -4.316, 1.417], [-2.492, 4.316, 1.417], [-4.228, 1.567, 2.24], [-6.72, -0.128, 2.24], [-4.005, -1.439, 2.24], [-6.72, -2.75, 2.24], [-1.736, -0.128, 2.24], [-6.498, 2.878, 2.24], [-1.736, 5.884, 2.24], [-4.228, 4.188, 2.24], [-1.513, 2.878, 2.24], [-2.492, 1.439, 3.064], [-4.984, -2.878, 3.064], [0.0, 5.755, 3.064], [0.0, 2.878, 3.657], [-2.492, -1.439, 3.657], [-4.984, 2.878, 3.657], [-5.733, -1.563, 4.483], [-3.259, 0.132, 4.478], [-5.951, 1.434, 4.476], [-0.75, 7.072, 4.456], [-5.742, 4.459, 4.472], [-0.982, 1.443, 4.464], [-3.247, 2.756, 4.484], [-0.746, 4.445, 4.463], [-3.474, 5.756, 4.482], [-4.982, -0.004, 5.305], [-7.483, -4.31, 5.285], [-2.474, 4.324, 5.296], [-2.497, 1.463, 5.906], [-4.998, -2.878, 5.903], [0.032, 5.769, 5.88], [-1.712, 5.618, 6.66], [-6.694, 3.036, 6.678], [-6.501, 0.006, 6.742], [-1.553, 0.021, 6.695], [-6.736, -2.924, 6.737], [-4.027, 4.306, 6.742], [-1.724, 2.996, 6.745], [-4.218, 1.348, 6.773], [-4.192, -1.316, 6.772], [-2.434, 7.123, 7.567], [-5.015, 2.913, 7.699], [-0.01, 2.915, 7.759], [-5.014, 0.084, 8.088], [-0.025, 0.09, 8.047], [-2.533, 4.243, 8.08], [-0.978, 7.318, 8.807], [-5.797, 4.32, 8.929], [-5.786, 1.606, 8.964], [-0.867, 4.201, 8.967], [-3.137, 5.833, 8.964], [-0.693, 1.542, 9.07], [-5.909, -1.272, 9.059], [-3.474, 2.915, 9.114], [-0.108, 5.798, 9.347], [-4.896, -2.744, 9.434], [-2.363, 1.597, 9.899], [-2.548, -0.005, 10.842], [-5.439, 3.271, 10.938], [-7.184, -2.162, 11.464], [-0.369, 6.073, 11.142], [-4.863, -2.847, 11.279], [-1.963, 2.622, 11.471], [-2.622, 4.916, 11.554], [-1.211, 7.715, 11.721], [-4.883, 1.354, 11.933], [-7.15, 4.2, 12.381], [-4.221, -0.765, 12.393], [-3.296, 2.034, 12.655], [-2.194, 6.673, 12.93], [-3.999, 3.703, 13.031], [-6.762, 1.285, 13.024], [-6.515, -0.918, 13.258], [-5.563, 4.795, 14.08], [-2.901, 0.707, 13.84], [-1.864, 7.464, 14.946], [-7.182, -0.755, 15.41], [-3.469, 1.711, 15.67], [-6.408, 2.235, 16.227], [-2.538, 4.453, 16.389], [-4.432, -1.254, 16.407], [-0.583, 1.046, 16.485], [-5.385, 0.557, 17.811], [-1.584, 2.752, 17.978], [-7.211, 3.727, 18.04], [-3.442, 5.941, 18.112], [-0.655, 5.415, 18.673], [-4.423, 3.252, 18.62], [-2.548, 0.017, 18.641], [-6.257, -2.165, 18.683], [-5.339, 0.565, 21.198], [-1.589, 2.721, 21.179], [-7.182, 3.782, 21.194], [-3.47, 5.945, 21.191], [-0.653, 5.396, 21.926], [-4.39, 3.247, 21.945], [-2.51, 0.017, 21.759], [-6.279, -2.118, 21.89]]}}], "notes_on_the_results": {"notes": ["in cell 1 one or more of the contact's atoms have at least four O neighbours, as in their oxide, which the mixed layer's thickness can miss; the barrier is that of this reacted interface", "in cell 1 the two interfaces together hold much more O than the semiconductor's formula gives, as the search could add and remove atoms; a real contact with less O to draw on could have another barrier", "at electron barriers under 0.27 eV the Fermi level is inside r²SCAN's own conduction band, whose electrons may hold the barrier up", "in its cell the two crystals have mixed, so the interface isn't abrupt: the barrier there is that of the mixed layer found, and not of the contact's own crystal and face, and the interface energy includes the heat of that reaction, as far as this thin cell and short search let it go", "the search could add or remove atoms at the chemical potentials given, as if from a reservoir, and the interface energy includes what that gained; had the two crystals been their only source, with pure elements left over, the same cells would give −0.94 J/m², or less if those elements reacted in turn"]}, "run_times": ["structure search with the learned potential PET-MAD (201 atoms): 1,842 s on 16 vCPUs (AMD EPYC).", "r²SCAN relaxation in our DFT code (201 atoms): 715 s on 16 vCPUs (Intel Xeon).", "r²SCAN single point in our DFT code (201 atoms): 2,241 s on 16 vCPUs (Intel Xeon)."]}